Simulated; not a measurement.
{"formula": "CoRu7", "space_group": "P-6m2", "property": "plasma frequency and Fermi velocity", "method": {"name": "r²SCAN", "program": "The DFT code and BoltzTraP2 26.3.1", "known_error": "In our tests on 28 metals, its plasma frequencies missed the measured ones by 13% in the median and were mostly too high, most of all in the magnets Fe and FeSn, at 1.7 and 2.6 times the measured."}, "notes": ["BoltzTraP2 interpolated the bands from 2924 irreducible k-points. The sums over the Fermi surface are at 300 K, without spin–orbit coupling, averaged over magnetic domains. The plasma frequency is Drude's, unscreened. All electrons are taken to have one mean free path λ, which isn't calculated. Correlations that make electrons heavier are left out.", "These are the figures of the magnetic order that is given, and can change much with that order.", "The remaining notes are on the crystal's structure and ground state.", "r²SCAN puts the magnetic metals Cr, Fe and Co too low in energy beside many of their compounds, so one that has been made can seem unstable, most of all where that element is among its competing phases.", "r²SCAN can give a metal moments that are too large, or that the real one lacks, and can choose the wrong order."], "caution": "The crystal's structure or ground state is in some doubt; see the notes after the results.", "values": {"plasma_frequency_eV": 4.81, "rms_fermi_velocity_1e5_m_per_s": 3.43, "resistivity_times_mean_free_path_1e-16_ohm_m2": 7.87, "lowest_plasma_frequency_eV": 4.75, "highest_plasma_frequency_eV": 4.94, "resistivity_times_mean_free_path_along_best_axis_1e-16_ohm_m2": 7.01, "resistivity_times_mean_free_path_along_worst_axis_1e-16_ohm_m2": 8.39}, "structure": {"cell": {"a": 5.368, "c": 4.224}, "sites": [["Co", "1a", 0, 0, 0], ["Ru", "1d", "1/3", "2/3", 0.5], ["Ru", "3j", 0.5001, 0.4999, 0], ["Ru", "3k", 0.838, 0.162, 0.5]], "relaxed_in": "r²SCAN", "starting_structure": "an ordered model of a disordered alloy, made by putting other elements into a structure from the Materials Project or the Crystallography Open Database and relaxing it with the learned potential PET-OMat"}, "ground_state": {"method": "r²SCAN", "program": "dft", "energy_above_hull_meV_per_atom": 77, "magnetic_order": "antiferromagnetic"}, "notes_on_the_results": {"notes": ["The plasma frequency is 4.75 eV in the ab plane and 4.94 along c, with a root mean square of 4.81.", "The resistivity times λ is 8.39 × 10⁻¹⁶ Ω m² in the ab plane and 7.01 along c, with a harmonic mean of 7.87.", "The remaining notes are on the crystal's structure and ground state.", "A non-collinear magnetic order, of which none was calculated, is likely to be lower."]}, "run_times": {"this_property": ["r²SCAN single point with band energies, 21 runs (16 atoms, 432 k-points, spin-polarised): from 34 s (bands at 72 k-points) to 2.0 min (bands at 324 k-points) on 16 vCPUs, summing to 29 min.", "BoltzTraP2, band interpolation and Boltzmann transport, 5 runs (16 atoms, 30 bands): from 6 s (72 irreducible k-points) to 66 s (2,924 irreducible k-points) on 4 vCPUs (Intel Xeon), summing to 1.9 min.", "Together these used 7.7 vCPU-hours."]}}